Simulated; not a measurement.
{"formula": "Ca3Sn2O7", "space_group": "Cmcm", "property": "dielectric response", "method": {"name": "r²SCAN perturbation theory, at 0 K", "program": "dft", "known_error": "In our tests against measurements, in r²SCAN, electronic permittivities of main-group and closed-shell compounds were typically 4% too high (65 crystals)."}, "notes": ["The indices and the reflectance, at normal incidence, hold well below the gap and above the vibrations, and the polarisability is by Clausius and Mossotti's relation. A single permittivity is a mean over directions, and the single index and the reflectance follow from the mean electronic permittivity. The principal indices are listed lowest first, and the birefringence is their spread.", "Tensors have x along a and y in the plane of a and b, and a Born tensor is that of the atom at its site's listed position, with a row for each direction of the field. An element's sites are numbered in the structure's order.", "The listed frequencies are harmonic, at Γ and transverse, with each degenerate set given once, and a negative one is imaginary. Stability away from Γ wasn't calculated.", "The values leave out spin–orbit coupling.", "The remaining notes are on the crystal's structure and ground state.", "The gap in r²SCAN is typically 20 to 30% too narrow, by our tests."], "caution": "Some of these results are doubtful; see the notes after them.", "values": {"static_permittivity": null, "electronic_permittivity": 3.73, "ionic_permittivity": null, "refractive_index": 1.93, "principal_refractive_indices": [1.914, 1.931, 1.945], "birefringence": 0.031, "reflectance_below_the_gap": 0.101, "electronic_polarisability_Å3_per_formula_unit": 17.9, "static_permittivity_tensor": null, "electronic_permittivity_tensor": [[3.73, 0, 0], [0, 3.78, 0], [0, 0, 3.66]], "born_charges_e": [{"site": "Ca1", "mean": 2.43, "tensor": [[2.24, 0, 0], [0, 2.58, 0], [0, 0, 2.46]]}, {"site": "Ca2", "mean": 2.4, "tensor": [[2.56, 0.04, 0], [-0.06, 2.44, 0], [0, 0, 2.22]]}, {"site": "Sn", "mean": 4.1, "tensor": [[3.93, 0.25, 0], [-0.39, 4.24, 0], [0, 0, 4.11]]}, {"site": "O1", "mean": -2.17, "tensor": [[-2.8, 0, 0], [0, -2.03, 0], [0, 0, -1.68]]}, {"site": "O2", "mean": -2.23, "tensor": [[-1.8, 0, 0], [0, -2.41, 0.53], [0, 0.62, -2.47]]}, {"site": "O3", "mean": -2.2, "tensor": [[-1.69, 0, 0], [0, -2.5, -0.51], [0, -0.62, -2.43]]}, {"site": "O4", "mean": -2.2, "tensor": [[-2.73, 0, 0], [-0.05, -2.04, 0], [0, 0, -1.82]]}], "infrared_active_frequencies_cm-1": [-139, -56, 153, 174, 187, 194, 195, 213, 217, 220, 235, 263, 272, 299, 315, 319, 353, 368, 376, 439, 441, 537, 558, 603, 641, 672, 683, 756], "permittivity_that_each_adds": null, "other_optical_frequencies_cm-1": [-111, -38, 32, 93, 102, 109, 150, 155, 155, 170, 181, 183, 195, 195, 232, 239, 241, 243, 263, 272, 281, 308, 309, 320, 325, 334, 350, 372, 377, 389, 407, 430, 440, 468, 516, 530, 587, 621, 641, 664, 757], "highest_polar_longitudinal_frequency_cm-1": 768}, "structure": {"cell": {"a": 19.688, "b": 5.682, "c": 5.629}, "sites": [["Ca", "4c", 0, 0.2271, 0.25], ["Ca", "8g", 0.1911, 0.2401, 0.25], ["Sn", "8g", 0.1005, 0.7465, 0.25], ["O", "4c", 0, 0.6396, 0.25], ["O", "8e", 0.0765, 0, 0], ["O", "8e", 0.3753, 0, 0], ["O", "8g", 0.2002, 0.8415, 0.25]], "relaxed_in": "r²SCAN", "starting_structure": "a guess, made by putting other elements into another crystal's structure, and relaxing or resizing it with learned potentials"}, "ground_state": {"method": "r²SCAN", "program": "dft", "energy_above_hull_meV_per_atom": 58, "magnetic_order": "none"}, "notes_on_the_results": {"notes": ["The static permittivity is too unsure to count as a result. A vibration at Γ is imaginary, at 139i cm⁻¹, so in r²SCAN the crystal would distort, unless zero-point motion or heat holds it. The ions' response holds only at a minimum. Moving the atoms along the vibration at 139i cm⁻¹ would lower the space group to Cmc2_1. From the electrons and the real vibrations alone, the static permittivity would be 11.8 along a, 11.6 along b and 8.84 along c, with a mean of 10.8. That leaves out a polar vibration that came out imaginary or at zero, so a real crystal's value may be far higher for a field along that vibration's dipole.", "The lowest optical vibration's kinetic energy is 60% O and 40% Ca, and the highest one's 99% O.", "By site, the lowest vibration's kinetic energy is 28% Ca2, 19% O2, 18% O4, 18% O3 and 12% Ca1.", "The structure's symmetry forbids piezoelectricity.", "The remaining notes are on the crystal's structure and ground state.", "Another structure of this formula, one from the Materials Project in space group Cmc2_1, lies 33 meV per atom below the crystal."]}, "run_times": {"this_property": ["r²SCAN DFPT Γ-point phonons, permittivity and Born charges with their ground state (24 atoms, 32 k-points, further k-points of its own for the field's response): 37 s on 16 vCPUs (AMD EPYC)."]}}